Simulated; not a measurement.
{"formula": "Ti2Pt2InAl", "space_group": "P-6m2", "property": "plasma frequency and Fermi velocity", "method": {"name": "r²SCAN", "program": "The DFT code and BoltzTraP2 26.3.1", "known_error": "In our tests on 28 metals, its plasma frequencies missed the measured ones by 13% in the median and were mostly too high, most of all in the magnets Fe and FeSn, at 1.7 and 2.6 times the measured."}, "notes": ["BoltzTraP2 interpolated the bands from 1272 irreducible k-points. The sums over the Fermi surface are at 300 K, without spin–orbit coupling, averaged over magnetic domains. The plasma frequency is Drude's, unscreened. All electrons are taken to have one mean free path λ, which isn't calculated. Correlations that make electrons heavier are left out.", "These are the figures of the magnetic order that is given, and can change much with that order.", "The remaining notes are on the crystal's structure and ground state.", "r²SCAN can give a metal moments that are too large, or that the real one lacks, and can choose the wrong order."], "values": {"plasma_frequency_eV": 2.93, "rms_fermi_velocity_1e5_m_per_s": 3.28, "resistivity_times_mean_free_path_1e-16_ohm_m2": 20.7, "lowest_plasma_frequency_eV": 2.6, "highest_plasma_frequency_eV": 3.09, "resistivity_times_mean_free_path_along_best_axis_1e-16_ohm_m2": 19.7, "resistivity_times_mean_free_path_along_worst_axis_1e-16_ohm_m2": 23.0}, "structure": {"cell": {"a": 4.508, "c": 5.604}, "sites": [["Ti", "2g", 0, 0, 0.2395], ["Pt", "1c", "1/3", "2/3", 0], ["Pt", "1f", "2/3", "1/3", 0.5], ["In", "1d", "1/3", "2/3", 0.5], ["Al", "1e", "2/3", "1/3", 0]], "relaxed_in": "r²SCAN", "starting_structure": "a calculated one from the Open Quantum Materials Database"}, "ground_state": {"method": "r²SCAN", "program": "dft", "energy_above_hull_meV_per_atom": 78, "magnetic_order": "antiferromagnetic"}, "notes_on_the_results": {"notes": ["The plasma frequency is 3.09 eV in the ab plane and 2.60 along c, with a root mean square of 2.93. On their own k-mesh, these sums have 0.50 states per eV and atom at the Fermi level.", "The resistivity times λ is 19.7 × 10⁻¹⁶ Ω m² in the ab plane and 23.0 along c, with a harmonic mean of 20.7."]}, "run_times": {"this_property": ["r²SCAN single point with band energies, 9 runs (12 atoms, 864 k-points, spin-polarised): from 48 s (bands at 71 k-points) to 3.8 min (bands at 320 k-points) on 16 vCPUs, summing to 15 min.", "BoltzTraP2, band interpolation and Boltzmann transport, 4 runs (12 atoms): from 5 s (16 bands, 71 irreducible k-points) to 14 s (18 bands, 1,272 irreducible k-points) on 4 vCPUs (Intel Xeon), summing to 32 s.", "Together these used 3.9 vCPU-hours."]}}